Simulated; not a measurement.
{"formula": "SrCoGe2O6", "space_group": "C2/c", "property": "surface energy and band edges", "of": {"face": "(1 1 0)", "termination": "O, with CoO at 0.48 Å beneath it as cut"}, "method": {"name": "r²SCAN+U (U = 2.3 eV on Co) on a slab, with HSE06 for the band edges that are marked so", "program": "dft", "known_error": "Magnets with a gap are untested, and on ten faces of other crystals ionisation energies were on average 0.8 eV too low in r²SCAN and 0.4 eV off in HSE06, and up to 1.7 and 1.1 too low. No slab in those tests had a U."}, "notes": ["The slab was started in the crystal's magnetic order, and no other was tried at the face.", "The moments are sizes, for each element's outermost atoms, however deep those lie. Each is within a sphere whose radius is about 0.4 of its atom's shortest bond, so a change in that bond at the face changes the value by that alone.", "The cut breaks 10.7 Co–O (2.10 to 2.16 Å) and 5.4 Sr–O (2.49 Å) bonds per nm², for the two new faces together.", "In the slab's middle, the orbitals that have a U started from the crystal's own filling. Near its faces they went on from a thinner slab's, which had started from that too. The free atoms were slightly shaken. The outer ions' other fillings weren't searched, and one may lie lower.", "The slab is bare and stoichiometric. A learned potential (PET-OMat) chose its cut and starting positions, from which r²SCAN+U relaxed it, with its middle held. A reconstruction may have been missed.", "The remaining notes are on the crystal's structure and ground state.", "In our tests on oxides, the gap in r²SCAN with a U missed measured ones by 0.5 eV on average, and was about as often too wide as too narrow.", "r²SCAN+U can choose the wrong magnetic order, or give one to a crystal that really has none."], "caution": "Some of these results are doubtful; see the notes after them.", "values": {"surface_energy_J_per_m2": 0.85, "ionisation_energy_eV": 6.58, "electron_affinity_eV": 3.81, "ionisation_energy_hse06_eV": 7.02, "electron_affinity_hse06_eV": 3.46, "gap_at_face_eV": 2.77, "tensile_surface_stress_averaged_over_directions_N_per_m": 0.9, "outer_atoms_move_out_from_slab_middle_A": {"O": 0.0}, "moment_within_spheres_of_topmost_atoms_μB": {"Co": 2.5}, "their_moment_within_spheres_in_the_crystal_μB": {"Co": 2.64}}, "structure": {"cell": {"a": 10.264, "b": 9.273, "c": 5.501, "beta": 105.53}, "sites": [["Sr", "4e", 0, 0.1947, 0.25], ["Co", "4e", 0, 0.5917, 0.25], ["Ge", "8f", 0.2188, 0.0961, 0.789], ["O", "8f", 0.1071, 0.4161, 0.1325], ["O", "8f", 0.1452, 0.0201, 0.0206], ["O", "8f", 0.1444, 0.2597, 0.6896]], "relaxed_in": "r²SCAN+U (U = 2.3 eV on Co)", "starting_structure": "a calculated one from the Materials Cloud three-dimensional crystals database, as copied in the data set Massive Atomic Diversity", "slab": {"atoms": 120, "thickness_A": 20.3, "surface_cell": {"a": 5.5, "b": 13.83, "gamma": 101.5}}}, "ground_state": {"method": "r²SCAN+U", "program": "dft", "energy_above_hull_meV_per_atom": 0, "magnetic_order": "antiferromagnetic"}, "notes_on_the_results": {"notes": ["In HSE06 the crystal and the slab may have their open shells in different states, so its band edges are less sure.", "Another cut of this face, which the learned potential puts about as low or lower, wasn't calculated to the end or failed a check."]}, "run_times": {"this_property": ["The learned potential PET-OMat, first guess at the structure, which DFT may not use (40 atoms): 8 s on 4 vCPUs (Intel Xeon).", "The learned potential PET-OMat, screening and relaxations of candidate slabs, 5 runs: from 8 s (at most 96 atoms) to 21 min (at most 200 atoms, 11 faces) on 16 vCPUs, summing to 31 min.", "r²SCAN+U relaxation in a fixed cell, 9 runs (spin-polarised): from 93 s (40 atoms, 24 k-points, 5 steps) to 20 min (120 atoms, 4 k-points, cell with vacuum, 8 steps) on 16 vCPUs (AMD EPYC), summing to 61 min.", "r²SCAN+U relaxation in a fixed cell (200 atoms, 4 k-points, spin-polarised, cell with vacuum, 7 steps): 13 min on 32 vCPUs (AMD EPYC).", "r²SCAN+U single point, 13 runs (spin-polarised): from 27 s (40 atoms, 24 k-points) to 6.2 min (200 atoms, 4 k-points, cell with vacuum) on 16 vCPUs (AMD EPYC), summing to 26 min.", "r²SCAN+U single point with band energies, 4 runs (spin-polarised): from 20 s (40 atoms, 16 k-points, bands at 1 k-point) to 21 min (200 atoms, 4 k-points, bands at 14 k-points, cell with vacuum) on 16 vCPUs (AMD EPYC), summing to 39 min.", "HSE06 single point with band energies (40 atoms, 16 k-points, bands at 1 k-point, spin-polarised): 83 s on 32 vCPUs (AMD EPYC).", "HSE06 single point, 2 runs (80 atoms, spin-polarised, cell with vacuum): 1.9 h (3 k-points) and 2.7 h (6 k-points) on 32 vCPUs (AMD EPYC).", "HSE06 single point, out of memory (120 atoms, 4 k-points, spin-polarised, cell with vacuum): 75 s on 16 vCPUs (AMD EPYC).", "Together these used 199 vCPU-hours.", "These runs were for 4 cuts of its faces together."]}}